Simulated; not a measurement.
{"formula": "Sb4Se3S3", "space_group": "P2_1/m", "property": "infrared spectrum", "method": {"name": "r²SCAN+rVV10, from the harmonic vibrations at Γ and the Born charges, with the response to a field in r²SCAN", "program": "dft", "known_error": "In our tests of r²SCAN on 200 measured infrared and Raman lines of 41 crystals, half of the frequencies were within 1.6% and nine in ten within 7%, soft ones worst, but no intensity was compared with a measurement."}, "notes": ["By symmetry, the optical modes are 20Ag + 10Bg, seen in Raman spectra alone; and 9Au + 18Bu, seen in infrared spectra alone.", "The lines are at their harmonic, transverse frequencies. Stability away from Γ wasn't calculated. Intensities are areas, averaged over directions and for a mole of the formula as it's written. A relative one has the largest as 100, and is null where symmetry forbids the line. Brackets give the direction of the field that is absorbed. Only the main shares of the kinetic energy are given. A line with no motion named may still stretch bonds.", "The values leave out spin–orbit coupling.", "The remaining notes are on the crystal's structure and ground state.", "Without spin–orbit coupling, a narrow gap in r²SCAN+rVV10 of a compound of Sb, Te, Hg or Tl can be too wide as well as too narrow."], "caution": "Some of these results are doubtful; see the notes after them.", "values": {"infrared_active_lines": 27, "strongest_line_cm-1": 94, "its_intensity_km_per_mol": 1945, "total_intensity_km_per_mol": 6425, "highest_polar_longitudinal_frequency_cm-1": 328, "lines": [{"frequency_cm-1": 19, "symmetry": "Au (∥ b)", "relative_intensity": 0, "raman_active": false, "kinetic_energy": "Sb 67%, Se 23%"}, {"frequency_cm-1": 31, "symmetry": "Bu (⊥ b)", "relative_intensity": 0, "raman_active": false, "kinetic_energy": "Sb 60%, Se 29%"}, {"frequency_cm-1": 38, "symmetry": "Bu (⊥ b)", "relative_intensity": 11, "raman_active": false, "kinetic_energy": "Sb 63%, Se 22%, S 15%"}, {"frequency_cm-1": 41, "symmetry": "Bg", "relative_intensity": null, "raman_active": true, "kinetic_energy": "Sb 90%"}, {"frequency_cm-1": 42, "symmetry": "Bg", "relative_intensity": null, "raman_active": true, "kinetic_energy": "Sb 88%"}, {"frequency_cm-1": 44, "symmetry": "Ag", "relative_intensity": null, "raman_active": true, "kinetic_energy": "Sb 73%, Se 23%"}, {"frequency_cm-1": 46, "symmetry": "Ag", "relative_intensity": null, "raman_active": true, "kinetic_energy": "Sb 75%, Se 23%"}, {"frequency_cm-1": 50, "symmetry": "Au (∥ b)", "relative_intensity": 3, "raman_active": false, "kinetic_energy": "Sb 80%, Se 19%"}, {"frequency_cm-1": 51, "symmetry": "Au (∥ b)", "relative_intensity": 7, "raman_active": false, "kinetic_energy": "Sb 91%"}, {"frequency_cm-1": 54, "symmetry": "Bu (⊥ b)", "relative_intensity": 0, "raman_active": false, "kinetic_energy": "Sb 54%, Se 36%"}, {"frequency_cm-1": 54, "symmetry": "Bg", "relative_intensity": null, "raman_active": true, "kinetic_energy": "Sb 74%, Se 26%"}, {"frequency_cm-1": 58, "symmetry": "Bg", "relative_intensity": null, "raman_active": true, "kinetic_energy": "Sb 90%"}, {"frequency_cm-1": 58, "symmetry": "Bu (⊥ b)", "relative_intensity": 0, "raman_active": false, "kinetic_energy": "Sb 56%, Se 24%, S 20%"}, {"frequency_cm-1": 65, "symmetry": "Ag", "relative_intensity": null, "raman_active": true, "kinetic_energy": "Sb 66%, Se 30%"}, {"frequency_cm-1": 66, "symmetry": "Bu (⊥ b)", "relative_intensity": 6, "raman_active": false, "kinetic_energy": "Sb 74%"}, {"frequency_cm-1": 71, "symmetry": "Bu (⊥ b)", "relative_intensity": 43, "raman_active": false, "kinetic_energy": "Sb 67%, Se 18%, S 15%"}, {"frequency_cm-1": 78, "symmetry": "Ag", "relative_intensity": null, "raman_active": true, "kinetic_energy": "Sb 61%, Se 33%"}, {"frequency_cm-1": 90, "symmetry": "Ag", "relative_intensity": null, "raman_active": true, "kinetic_energy": "Sb 66%, Se 30%"}, {"frequency_cm-1": 94, "symmetry": "Au (∥ b)", "relative_intensity": 100, "raman_active": false, "kinetic_energy": "Se 46%, Sb 33%, S 21%"}, {"frequency_cm-1": 97, "symmetry": "Bu (⊥ b)", "relative_intensity": 0, "raman_active": false, "kinetic_energy": "Se 51%, Sb 42%"}, {"frequency_cm-1": 101, "symmetry": "Ag", "relative_intensity": null, "raman_active": true, "kinetic_energy": "Sb 66%, Se 29%"}, {"frequency_cm-1": 101, "symmetry": "Au (∥ b)", "relative_intensity": 15, "raman_active": false, "kinetic_energy": "Se 52%, Sb 29%, S 19%"}, {"frequency_cm-1": 105, "symmetry": "Ag", "relative_intensity": null, "raman_active": true, "kinetic_energy": "Se 84%"}, {"frequency_cm-1": 115, "symmetry": "Ag", "relative_intensity": null, "raman_active": true, "kinetic_energy": "Sb 81%"}, {"frequency_cm-1": 119, "symmetry": "Ag", "relative_intensity": null, "raman_active": true, "kinetic_energy": "Sb 71%, Se 17%"}, {"frequency_cm-1": 122, "symmetry": "Bu (⊥ b)", "relative_intensity": 15, "raman_active": false, "kinetic_energy": "S 59%, Sb 39%"}, {"frequency_cm-1": 129, "symmetry": "Bg", "relative_intensity": null, "raman_active": true, "kinetic_energy": "Se 87%"}, {"frequency_cm-1": 132, "symmetry": "Bg", "relative_intensity": null, "raman_active": true, "kinetic_energy": "Se 87%"}, {"frequency_cm-1": 150, "symmetry": "Ag", "relative_intensity": null, "raman_active": true, "kinetic_energy": "S 63%, Sb 21%, Se 17%"}, {"frequency_cm-1": 152, "symmetry": "Au (∥ b)", "relative_intensity": 11, "raman_active": false, "kinetic_energy": "Se 64%, Sb 21%"}, {"frequency_cm-1": 160, "symmetry": "Bg", "relative_intensity": null, "raman_active": true, "kinetic_energy": "Se 69%, Sb 26%"}, {"frequency_cm-1": 161, "symmetry": "Au (∥ b)", "relative_intensity": 13, "raman_active": false, "kinetic_energy": "S 66%, Se 32%", "motion": "stretches Sb–S"}, {"frequency_cm-1": 163, "symmetry": "Ag", "relative_intensity": null, "raman_active": true, "kinetic_energy": "Se 49%, S 36%, Sb 15%"}, {"frequency_cm-1": 164, "symmetry": "Bu (⊥ b)", "relative_intensity": 37, "raman_active": false, "kinetic_energy": "Se 65%, S 22%"}, {"frequency_cm-1": 166, "symmetry": "Ag", "relative_intensity": null, "raman_active": true, "kinetic_energy": "S 45%, Se 39%, Sb 16%"}, {"frequency_cm-1": 172, "symmetry": "Bu (⊥ b)", "relative_intensity": 1, "raman_active": false, "kinetic_energy": "Se 52%, S 40%"}, {"frequency_cm-1": 174, "symmetry": "Bu (⊥ b)", "relative_intensity": 2, "raman_active": false, "kinetic_energy": "Se 69%, Sb 18%"}, {"frequency_cm-1": 175, "symmetry": "Au (∥ b)", "relative_intensity": 1, "raman_active": false, "kinetic_energy": "S 60%, Se 33%"}, {"frequency_cm-1": 182, "symmetry": "Bu (⊥ b)", "relative_intensity": 5, "raman_active": false, "kinetic_energy": "Se 72%, S 16%"}, {"frequency_cm-1": 185, "symmetry": "Ag", "relative_intensity": null, "raman_active": true, "kinetic_energy": "Se 56%, Sb 38%"}, {"frequency_cm-1": 186, "symmetry": "Bg", "relative_intensity": null, "raman_active": true, "kinetic_energy": "S 97%", "motion": "stretches Sb–S"}, {"frequency_cm-1": 192, "symmetry": "Bg", "relative_intensity": null, "raman_active": true, "kinetic_energy": "S 94%", "motion": "stretches Sb–S"}, {"frequency_cm-1": 193, "symmetry": "Ag", "relative_intensity": null, "raman_active": true, "kinetic_energy": "Se 41%, Sb 30%, S 29%"}, {"frequency_cm-1": 206, "symmetry": "Bu (⊥ b)", "relative_intensity": 13, "raman_active": false, "kinetic_energy": "Sb 45%, S 29%, Se 26%"}, {"frequency_cm-1": 211, "symmetry": "Ag", "relative_intensity": null, "raman_active": true, "kinetic_energy": "Se 49%, Sb 35%, S 16%"}, {"frequency_cm-1": 217, "symmetry": "Bu (⊥ b)", "relative_intensity": 10, "raman_active": false, "kinetic_energy": "S 46%, Sb 41%", "motion": "stretches Sb–S"}, {"frequency_cm-1": 217, "symmetry": "Au (∥ b)", "relative_intensity": 15, "raman_active": false, "kinetic_energy": "S 89%", "motion": "stretches Sb–S"}, {"frequency_cm-1": 219, "symmetry": "Ag", "relative_intensity": null, "raman_active": true, "kinetic_energy": "S 46%, Se 38%, Sb 16%"}, {"frequency_cm-1": 223, "symmetry": "Ag", "relative_intensity": null, "raman_active": true, "kinetic_energy": "S 56%, Se 33%"}, {"frequency_cm-1": 229, "symmetry": "Bu (⊥ b)", "relative_intensity": 0, "raman_active": false, "kinetic_energy": "Se 47%, Sb 31%, S 22%"}, {"frequency_cm-1": 229, "symmetry": "Bg", "relative_intensity": null, "raman_active": true, "kinetic_energy": "S 92%", "motion": "stretches Sb–S"}, {"frequency_cm-1": 286, "symmetry": "Ag", "relative_intensity": null, "raman_active": true, "kinetic_energy": "S 82%, Sb 18%", "motion": "stretches Sb–S"}, {"frequency_cm-1": 296, "symmetry": "Bu (⊥ b)", "relative_intensity": 5, "raman_active": false, "kinetic_energy": "S 81%, Sb 17%", "motion": "stretches Sb–S"}, {"frequency_cm-1": 311, "symmetry": "Ag", "relative_intensity": null, "raman_active": true, "kinetic_energy": "S 86%", "motion": "stretches Sb–S"}, {"frequency_cm-1": 314, "symmetry": "Ag", "relative_intensity": null, "raman_active": true, "kinetic_energy": "S 86%", "motion": "stretches Sb–S"}, {"frequency_cm-1": 319, "symmetry": "Bu (⊥ b)", "relative_intensity": 12, "raman_active": false, "kinetic_energy": "S 78%, Sb 21%", "motion": "stretches Sb–S"}, {"frequency_cm-1": 323, "symmetry": "Bu (⊥ b)", "relative_intensity": 0, "raman_active": false, "kinetic_energy": "S 77%, Sb 21%", "motion": "stretches Sb–S"}]}, "structure": {"cell": {"a": 11.366, "b": 3.913, "c": 11.876, "beta": 91}, "sites": [["Sb", "2e", 0.0246, 0.25, 0.3555], ["Sb", "2e", 0.4655, 0.25, 0.858], ["Sb", "2e", 0.6762, 0.25, 0.5312], ["Sb", "2e", 0.8296, 0.25, 0.0269], ["Se", "2e", 0.443, 0.25, 0.3698], ["Se", "2e", 0.697, 0.25, 0.2094], ["Se", "2e", 0.817, 0.25, 0.7128], ["S", "2e", 0.0586, 0.25, 0.8836], ["S", "2e", 0.1237, 0.25, 0.5415], ["S", "2e", 0.3784, 0.25, 0.0462]], "relaxed_in": "r²SCAN+rVV10", "starting_structure": "an ordered model of a disordered alloy, made by putting other elements into a structure from the Materials Project or the Crystallography Open Database and relaxing it with the learned potential PET-OMat"}, "ground_state": {"method": "r²SCAN+rVV10", "program": "dft", "energy_above_hull_meV_per_atom": 1, "magnetic_order": "none"}, "notes_on_the_results": {"notes": ["The Born charges, as means over directions and each element's atoms, are 4.42 for Sb, −2.69 for Se and −3.20 for S.", "The lowest vibration at Γ, at 19 cm⁻¹, is too near zero to tell whether the crystal would distort."]}, "run_times": {"this_property": ["r²SCAN+rVV10 finite-difference Γ-point phonons with their ground state, 2 runs (20 atoms): 5.5 min (48 k-points) and 16 min (162 k-points) on 16 vCPUs (AMD EPYC).", "r²SCAN DFPT permittivity and Born charges with their ground state (20 atoms, 48 k-points, 48-point k-mesh for the density and further k-points of its own for the field's response): 2.4 min on 16 vCPUs (AMD EPYC).", "Together these used 6.5 vCPU-hours."]}}